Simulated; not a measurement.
{"series": "Metals through graphene with a single C vacancy", "what_changes": "the metal", "about": "These values are gathered from the members' own records, and the series may have further members that aren't given here. A pair of members is compared in the methods that have both. The methods disagree on it if two put it in opposite orders, each by more than any stated margin, and it's otherwise too close to tell if one is within that margin. Signs are counted likewise. A percentage is null where the mean size is within the margin. Agreement between methods doesn't show that they're right.", "quantities": [{"quantity": "the barrier for one neutral atom to pass through, from where it lands on the upper face (0 where it falls into the opening; a low one can hide a deep trap, as it leaves out the energy to get away), in eV", "methods_and_checks": ["Plane-wave PAW DFT in our DFT code, on a neutral, free-standing sheet. r²SCAN+rVV10 (in TaS₂ and NbS₂, rev-vdW-DF2) relaxed the minima and paths, which the learned potential PET-MAD-S 1.6 proposed, and the other functionals are single points at its structures. The barriers are unchecked, as we found no measured one for a metal's passage through a known opening. Against related measurements, mostly on supported sheets or bulk crystals, r²SCAN+rVV10 missed two of our marks. Taking a top under the free atom's energy plus 0.3 eV as passable, it gave 4 of 5 reported outcomes (3 of them inferred with DFT's help), but not the only one that was blocked, Au at bilayer silica. For K on graphene it gave a binding 46% (0.46 eV) stronger, and a height just over 7% lower, than those on graphite, against marks of 25% and 7%. It met our marks on 6 bond lengths in graphene's holes (1.2% off on average; 4 are EXAFS fits of N-doped carbon powders) and on adatoms' sites and magnetism (5 of 6 right, but not Co's site). The search can miss a lower path or minimum. A second one, with other random starts and twice the effort, moved 5 of 58 random cases' barriers by over 0.1 eV: one down by 0.4 eV (53%), and four up by 8 to 14%. Another learned potential led DFT to a barrier over 0.1 eV lower in 2 of 27 (by 4 to 5%), and to such a deeper minimum in 1 of 28 (by 7% of its binding). Cells about twice as large moved 10 barriers by 0.05 eV on average (1.5% of their mean, but 45% of the smallest), and their binding energies by up to 7%, though the cases that depend most on the k-mesh weren't among them. In 4 cases VASP, on the same structures, differed by up to 0.02 eV in the barrier (at most 8%) and up to 0.13 eV in the binding energy (29% of that one)."], "members": [{"member": "Li", "r²SCAN+rVV10": 2.77, "HSE06+rVV10": 2.92, "rev-vdW-DF2": 2.69, "RPBE": 2.74}, {"member": "Na", "r²SCAN+rVV10": 5.64, "HSE06+rVV10": 5.94, "rev-vdW-DF2": 5.75, "RPBE": 5.79}, {"member": "Mg", "r²SCAN+rVV10": 2.81, "HSE06+rVV10": 2.92, "rev-vdW-DF2": 2.78, "RPBE": 2.7}, {"member": "Al", "note": "In r²SCAN+rVV10 the opening holds the atom 4.5 eV more tightly than the perfect sheet does, so getting away costs more than passing.", "r²SCAN+rVV10": 1.38, "HSE06+rVV10": 1.24, "rev-vdW-DF2": 1.6, "RPBE": 1.74}, {"member": "K", "r²SCAN+rVV10": 8.77, "HSE06+rVV10": 9.03, "rev-vdW-DF2": 8.59, "RPBE": 8.76}, {"member": "Ca", "r²SCAN+rVV10": 5.94, "HSE06+rVV10": 6.31, "rev-vdW-DF2": 5.8, "RPBE": 5.9}, {"member": "Sc", "note": "In r²SCAN+rVV10 the opening holds the atom 5.0 eV more tightly than the perfect sheet does, so getting away costs more than passing.", "r²SCAN+rVV10": 4.31, "HSE06+rVV10": 4.43, "rev-vdW-DF2": 4.32, "RPBE": 4.25}, {"member": "Ti", "note": "In r²SCAN+rVV10 the opening holds the atom 6.1 eV more tightly than the perfect sheet does, so getting away costs more than passing.", "r²SCAN+rVV10": 3.78, "HSE06+rVV10": 3.88, "rev-vdW-DF2": 3.76, "RPBE": 3.61}, {"member": "V", "note": "In r²SCAN+rVV10 the opening holds the atom 6.0 eV more tightly than the perfect sheet does, so getting away costs more than passing.", "r²SCAN+rVV10": 3.16, "HSE06+rVV10": 3.28, "rev-vdW-DF2": 3.14, "RPBE": 3.14}, {"member": "Cr", "note": "In r²SCAN+rVV10 the opening holds the atom 5.5 eV more tightly than the perfect sheet does, so getting away costs more than passing.", "r²SCAN+rVV10": 3.3, "HSE06+rVV10": 3.4, "rev-vdW-DF2": 3.21, "RPBE": 3.23}, {"member": "Mn", "note": "In r²SCAN+rVV10 the opening holds the atom 5.5 eV more tightly than the perfect sheet does, so getting away costs more than passing.", "r²SCAN+rVV10": 2.81, "HSE06+rVV10": 2.83, "rev-vdW-DF2": 2.79, "RPBE": 2.86}, {"member": "Fe", "note": "In r²SCAN+rVV10 the opening holds the atom 6.0 eV more tightly than the perfect sheet does, so getting away costs more than passing. One end of the highest band was in another electronic state than its minimum, and 0.11 eV from it.", "r²SCAN+rVV10": 2.53, "HSE06+rVV10": 2.82, "rev-vdW-DF2": 2.64, "RPBE": 2.71}, {"member": "Co", "note": "In r²SCAN+rVV10 the opening holds the atom 6.3 eV more tightly than the perfect sheet does, so getting away costs more than passing.", "r²SCAN+rVV10": 2.78, "HSE06+rVV10": 3.08, "rev-vdW-DF2": 2.66, "RPBE": 2.87}, {"member": "Ni", "note": "In r²SCAN+rVV10 the opening holds the atom 5.5 eV more tightly than the perfect sheet does, so getting away costs more than passing.", "r²SCAN+rVV10": 1.96, "HSE06+rVV10": 2.18, "rev-vdW-DF2": 1.93, "RPBE": 2.02}, {"member": "Cu", "note": "In r²SCAN+rVV10 the opening holds the atom 3.4 eV more tightly than the perfect sheet does, so getting away costs more than passing.", "r²SCAN+rVV10": 1.02, "HSE06+rVV10": 1.07, "rev-vdW-DF2": 1.13, "RPBE": 1.19}, {"member": "Zn", "r²SCAN+rVV10": 1.63, "HSE06+rVV10": 1.68, "rev-vdW-DF2": 1.83, "RPBE": 1.99}, {"member": "Ga", "note": "In r²SCAN+rVV10 the opening holds the atom 3.5 eV more tightly than the perfect sheet does, so getting away costs more than passing.", "r²SCAN+rVV10": 1.45, "HSE06+rVV10": 1.3, "rev-vdW-DF2": 1.69, "RPBE": 1.92}, {"member": "Sr", "r²SCAN+rVV10": 7.18, "HSE06+rVV10": 7.68, "rev-vdW-DF2": 7.06, "RPBE": 7.0}, {"member": "Y", "r²SCAN+rVV10": 5.36, "HSE06+rVV10": 5.61, "rev-vdW-DF2": 5.32, "RPBE": 5.14}, {"member": "Zr", "note": "In r²SCAN+rVV10 the opening holds the atom 6.4 eV more tightly than the perfect sheet does, so getting away costs more than passing.", "r²SCAN+rVV10": 5.07, "HSE06+rVV10": 5.19, "rev-vdW-DF2": 5.02, "RPBE": 4.85}, {"member": "Nb", "note": "In r²SCAN+rVV10 the opening holds the atom 6.7 eV more tightly than the perfect sheet does, so getting away costs more than passing.", "r²SCAN+rVV10": 4.11, "HSE06+rVV10": 4.2, "rev-vdW-DF2": 4.07, "RPBE": 4.05}, {"member": "Mo", "note": "In r²SCAN+rVV10 the opening holds the atom 6.7 eV more tightly than the perfect sheet does, so getting away costs more than passing.", "r²SCAN+rVV10": 4.39, "HSE06+rVV10": 4.55, "rev-vdW-DF2": 4.24, "RPBE": 4.26}, {"member": "Ru", "note": "In r²SCAN+rVV10 the opening holds the atom 7.1 eV more tightly than the perfect sheet does, so getting away costs more than passing.", "r²SCAN+rVV10": 4.03, "HSE06+rVV10": 4.21, "rev-vdW-DF2": 4.01, "RPBE": 4.18}, {"member": "Rh", "note": "In r²SCAN+rVV10 the opening holds the atom 6.7 eV more tightly than the perfect sheet does, so getting away costs more than passing.", "r²SCAN+rVV10": 3.77, "HSE06+rVV10": 4.0, "rev-vdW-DF2": 3.67, "RPBE": 3.86}, {"member": "Pd", "note": "In r²SCAN+rVV10 the opening holds the atom 4.1 eV more tightly than the perfect sheet does, so getting away costs more than passing.", "r²SCAN+rVV10": 3.29, "HSE06+rVV10": 3.46, "rev-vdW-DF2": 3.28, "RPBE": 3.39}, {"member": "Ag", "r²SCAN+rVV10": 2.91, "HSE06+rVV10": 3.07, "rev-vdW-DF2": 2.94, "RPBE": 3.18}, {"member": "Cd", "r²SCAN+rVV10": 4.11, "HSE06+rVV10": 4.1, "rev-vdW-DF2": 4.26, "RPBE": 4.61}, {"member": "In", "r²SCAN+rVV10": 4.0, "HSE06+rVV10": 3.73, "rev-vdW-DF2": 4.33, "RPBE": 4.6}, {"member": "Sn", "r²SCAN+rVV10": 4.48, "HSE06+rVV10": 4.13, "rev-vdW-DF2": 4.59, "RPBE": 4.8}, {"member": "Sb", "r²SCAN+rVV10": 5.75, "HSE06+rVV10": 5.58, "rev-vdW-DF2": 5.63, "RPBE": 5.74}, {"member": "Cs", "r²SCAN+rVV10": 10.75, "HSE06+rVV10": 11.13, "rev-vdW-DF2": 10.22, "RPBE": 10.21}, {"member": "Hf", "note": "In r²SCAN+rVV10 the opening holds the atom 7.2 eV more tightly than the perfect sheet does, so getting away costs more than passing.", "r²SCAN+rVV10": 5.13, "HSE06+rVV10": 5.29, "rev-vdW-DF2": 5.14, "RPBE": 4.95}, {"member": "W", "note": "In r²SCAN+rVV10 the opening holds the atom 7.8 eV more tightly than the perfect sheet does, so getting away costs more than passing.", "r²SCAN+rVV10": 4.21, "HSE06+rVV10": 4.35, "rev-vdW-DF2": 4.15, "RPBE": 4.13}, {"member": "Re", "note": "In r²SCAN+rVV10 the cell's moment is 1 μB at the upper landing and 3 at the top, so the barrier assumes that the spin changes freely on the way. In r²SCAN+rVV10 the opening holds the atom 8.0 eV more tightly than the perfect sheet does, so getting away costs more than passing.", "r²SCAN+rVV10": 3.68, "HSE06+rVV10": 3.76, "rev-vdW-DF2": 3.82, "RPBE": 3.82}, {"member": "Ir", "note": "In r²SCAN+rVV10 the opening holds the atom 8.2 eV more tightly than the perfect sheet does, so getting away costs more than passing.", "r²SCAN+rVV10": 3.51, "HSE06+rVV10": 3.71, "rev-vdW-DF2": 3.44, "RPBE": 3.64}, {"member": "Pt", "note": "In r²SCAN+rVV10 the opening holds the atom 5.8 eV more tightly than the perfect sheet does, so getting away costs more than passing.", "r²SCAN+rVV10": 3.18, "HSE06+rVV10": 3.33, "rev-vdW-DF2": 3.23, "RPBE": 3.35}, {"member": "Au", "r²SCAN+rVV10": 2.57, "HSE06+rVV10": 2.52, "rev-vdW-DF2": 2.62, "RPBE": 2.72}, {"member": "Pb", "r²SCAN+rVV10": 5.9, "HSE06+rVV10": 5.53, "rev-vdW-DF2": 5.95, "RPBE": 6.17}, {"member": "Bi", "r²SCAN+rVV10": 7.34, "HSE06+rVV10": 7.16, "rev-vdW-DF2": 7.16, "RPBE": 7.23}], "agreement": {"margin": 0.1, "all methods": {"on_each_member's_sign": {"agree": 39, "disagree": 0}, "on_each_pair's_order": {"agree": 668, "disagree": 23, "too_close_to_tell": 50}}, "HSE06+rVV10 against r²SCAN+rVV10": {"on_each_member's_sign": {"agree": 39, "disagree": 0}, "on_each_pair's_order": {"agree": 693, "disagree": 7, "too_close_to_tell": 41}, "mean_difference": 0.0985, "mean_absolute_difference_as_percent_of_the_mean_size": 4.5, "mean_absolute_difference_in_changes_between_members_as_percent_of_their_mean_size": 9.9}, "rev-vdW-DF2 against r²SCAN+rVV10": {"on_each_member's_sign": {"agree": 39, "disagree": 0}, "on_each_pair's_order": {"agree": 696, "disagree": 3, "too_close_to_tell": 42}, "mean_difference": -0.00769, "mean_absolute_difference_as_percent_of_the_mean_size": 2.6, "mean_absolute_difference_in_changes_between_members_as_percent_of_their_mean_size": 7.3}, "RPBE against r²SCAN+rVV10": {"on_each_member's_sign": {"agree": 39, "disagree": 0}, "on_each_pair's_order": {"agree": 690, "disagree": 7, "too_close_to_tell": 44}, "mean_difference": 0.0651, "mean_absolute_difference_as_percent_of_the_mean_size": 4.4, "mean_absolute_difference_in_changes_between_members_as_percent_of_their_mean_size": 11.7}}}, {"quantity": "the atom's binding energy in the deepest minimum that was found at the opening with the sheet's atoms in their places, from the free atom (positive where it binds), in eV", "methods_and_checks": ["Plane-wave PAW DFT in our DFT code, on a neutral, free-standing sheet. r²SCAN+rVV10 (in TaS₂ and NbS₂, rev-vdW-DF2) relaxed the minima and paths, which the learned potential PET-MAD-S 1.6 proposed, and the other functionals are single points at its structures. The barriers are unchecked, as we found no measured one for a metal's passage through a known opening. Against related measurements, mostly on supported sheets or bulk crystals, r²SCAN+rVV10 missed two of our marks. Taking a top under the free atom's energy plus 0.3 eV as passable, it gave 4 of 5 reported outcomes (3 of them inferred with DFT's help), but not the only one that was blocked, Au at bilayer silica. For K on graphene it gave a binding 46% (0.46 eV) stronger, and a height just over 7% lower, than those on graphite, against marks of 25% and 7%. It met our marks on 6 bond lengths in graphene's holes (1.2% off on average; 4 are EXAFS fits of N-doped carbon powders) and on adatoms' sites and magnetism (5 of 6 right, but not Co's site). The search can miss a lower path or minimum. A second one, with other random starts and twice the effort, moved 5 of 58 random cases' barriers by over 0.1 eV: one down by 0.4 eV (53%), and four up by 8 to 14%. Another learned potential led DFT to a barrier over 0.1 eV lower in 2 of 27 (by 4 to 5%), and to such a deeper minimum in 1 of 28 (by 7% of its binding). Cells about twice as large moved 10 barriers by 0.05 eV on average (1.5% of their mean, but 45% of the smallest), and their binding energies by up to 7%, though the cases that depend most on the k-mesh weren't among them. In 4 cases VASP, on the same structures, differed by up to 0.02 eV in the barrier (at most 8%) and up to 0.13 eV in the binding energy (29% of that one)."], "members": [{"member": "Li", "r²SCAN+rVV10": 2.74, "HSE06+rVV10": 2.77, "rev-vdW-DF2": 2.82, "RPBE": 2.59}, {"member": "Na", "r²SCAN+rVV10": 2.19, "HSE06+rVV10": 2.19, "rev-vdW-DF2": 2.1, "RPBE": 1.87}, {"member": "Mg", "r²SCAN+rVV10": 2.04, "HSE06+rVV10": 1.96, "rev-vdW-DF2": 1.68, "RPBE": 1.23}, {"member": "Al", "r²SCAN+rVV10": 5.59, "HSE06+rVV10": 5.71, "rev-vdW-DF2": 5.41, "RPBE": 4.9}, {"member": "K", "r²SCAN+rVV10": 2.53, "HSE06+rVV10": 2.54, "rev-vdW-DF2": 2.36, "RPBE": 2.02}, {"member": "Ca", "r²SCAN+rVV10": 3.66, "HSE06+rVV10": 3.52, "rev-vdW-DF2": 3.58, "RPBE": 3.15}, {"member": "Sc", "r²SCAN+rVV10": 6.51, "HSE06+rVV10": 6.42, "rev-vdW-DF2": 6.54, "RPBE": 5.89}, {"member": "Ti", "r²SCAN+rVV10": 7.64, "HSE06+rVV10": 7.65, "rev-vdW-DF2": 8.11, "RPBE": 7.33}, {"member": "V", "r²SCAN+rVV10": 7.03, "HSE06+rVV10": 6.78, "rev-vdW-DF2": 7.47, "RPBE": 6.7}, {"member": "Cr", "r²SCAN+rVV10": 5.96, "HSE06+rVV10": 5.61, "rev-vdW-DF2": 6.33, "RPBE": 5.63}, {"member": "Mn", "r²SCAN+rVV10": 5.89, "HSE06+rVV10": 5.12, "rev-vdW-DF2": 6.2, "RPBE": 5.48}, {"member": "Fe", "note": "One end of the highest band was in another electronic state than its minimum, and 0.11 eV from it.", "r²SCAN+rVV10": 6.63, "HSE06+rVV10": 5.65, "rev-vdW-DF2": 7.16, "RPBE": 6.26}, {"member": "Co", "r²SCAN+rVV10": 7.18, "HSE06+rVV10": 6.16, "rev-vdW-DF2": 7.58, "RPBE": 6.67}, {"member": "Ni", "r²SCAN+rVV10": 6.65, "HSE06+rVV10": 5.88, "rev-vdW-DF2": 6.73, "RPBE": 5.87}, {"member": "Cu", "r²SCAN+rVV10": 4.06, "HSE06+rVV10": 3.4, "rev-vdW-DF2": 3.66, "RPBE": 3.01}, {"member": "Zn", "r²SCAN+rVV10": 1.6, "HSE06+rVV10": 1.45, "rev-vdW-DF2": 1.24, "RPBE": 0.73}, {"member": "Ga", "r²SCAN+rVV10": 4.53, "HSE06+rVV10": 4.66, "rev-vdW-DF2": 4.23, "RPBE": 3.64}, {"member": "Sr", "r²SCAN+rVV10": 3.53, "HSE06+rVV10": 3.5, "rev-vdW-DF2": 3.39, "RPBE": 2.97}, {"member": "Y", "r²SCAN+rVV10": 6.32, "HSE06+rVV10": 6.51, "rev-vdW-DF2": 6.34, "RPBE": 5.68}, {"member": "Zr", "r²SCAN+rVV10": 8.29, "HSE06+rVV10": 8.79, "rev-vdW-DF2": 8.71, "RPBE": 7.86}, {"member": "Nb", "r²SCAN+rVV10": 7.97, "HSE06+rVV10": 8.23, "rev-vdW-DF2": 8.48, "RPBE": 7.54}, {"member": "Mo", "r²SCAN+rVV10": 7.02, "HSE06+rVV10": 7.19, "rev-vdW-DF2": 7.6, "RPBE": 6.66}, {"member": "Ru", "r²SCAN+rVV10": 8.54, "HSE06+rVV10": 8.35, "rev-vdW-DF2": 9.02, "RPBE": 8.03}, {"member": "Rh", "r²SCAN+rVV10": 8.13, "HSE06+rVV10": 7.94, "rev-vdW-DF2": 8.4, "RPBE": 7.42}, {"member": "Pd", "r²SCAN+rVV10": 5.66, "HSE06+rVV10": 5.21, "rev-vdW-DF2": 5.4, "RPBE": 4.48}, {"member": "Ag", "r²SCAN+rVV10": 2.04, "HSE06+rVV10": 1.82, "rev-vdW-DF2": 1.83, "RPBE": 1.08}, {"member": "Cd", "r²SCAN+rVV10": 0.56, "HSE06+rVV10": 0.53, "rev-vdW-DF2": 0.37, "RPBE": -0.03}, {"member": "In", "r²SCAN+rVV10": 2.61, "HSE06+rVV10": 2.68, "rev-vdW-DF2": 2.71, "RPBE": 2.18}, {"member": "Sn", "r²SCAN+rVV10": 4.62, "HSE06+rVV10": 4.82, "rev-vdW-DF2": 4.66, "RPBE": 3.97}, {"member": "Sb", "r²SCAN+rVV10": 5.05, "HSE06+rVV10": 5.39, "rev-vdW-DF2": 5.2, "RPBE": 4.42}, {"member": "Cs", "r²SCAN+rVV10": 2.78, "HSE06+rVV10": 2.82, "rev-vdW-DF2": 2.6, "RPBE": 2.18}, {"member": "Hf", "r²SCAN+rVV10": 8.84, "HSE06+rVV10": 9.02, "rev-vdW-DF2": 8.74, "RPBE": 7.91}, {"member": "W", "r²SCAN+rVV10": 8.42, "HSE06+rVV10": 8.56, "rev-vdW-DF2": 8.82, "RPBE": 7.81}, {"member": "Re", "r²SCAN+rVV10": 8.13, "HSE06+rVV10": 7.96, "rev-vdW-DF2": 8.32, "RPBE": 7.39}, {"member": "Ir", "r²SCAN+rVV10": 9.35, "HSE06+rVV10": 9.36, "rev-vdW-DF2": 9.47, "RPBE": 8.46}, {"member": "Pt", "r²SCAN+rVV10": 7.5, "HSE06+rVV10": 7.34, "rev-vdW-DF2": 7.41, "RPBE": 6.43}, {"member": "Au", "r²SCAN+rVV10": 2.74, "HSE06+rVV10": 2.51, "rev-vdW-DF2": 2.56, "RPBE": 1.68}, {"member": "Pb", "r²SCAN+rVV10": 3.48, "HSE06+rVV10": 3.7, "rev-vdW-DF2": 3.65, "RPBE": 2.95}, {"member": "Bi", "r²SCAN+rVV10": 3.99, "HSE06+rVV10": 4.37, "rev-vdW-DF2": 4.31, "RPBE": 3.51}], "agreement": {"margin": 0.1, "all methods": {"on_each_member's_sign": {"agree": 38, "disagree": 0, "too_close_to_tell": 1}, "on_each_pair's_order": {"agree": 687, "disagree": 29, "too_close_to_tell": 25}}, "HSE06+rVV10 against r²SCAN+rVV10": {"on_each_member's_sign": {"agree": 39, "disagree": 0}, "on_each_pair's_order": {"agree": 699, "disagree": 20, "too_close_to_tell": 22}, "mean_difference": -0.101, "mean_absolute_difference_as_percent_of_the_mean_size": 4.8, "mean_absolute_difference_in_changes_between_members_as_percent_of_their_mean_size": 13.5}, "rev-vdW-DF2 against r²SCAN+rVV10": {"on_each_member's_sign": {"agree": 39, "disagree": 0}, "on_each_pair's_order": {"agree": 712, "disagree": 6, "too_close_to_tell": 23}, "mean_difference": 0.0818, "mean_absolute_difference_as_percent_of_the_mean_size": 4.7, "mean_absolute_difference_in_changes_between_members_as_percent_of_their_mean_size": 11.8}, "RPBE against r²SCAN+rVV10": {"on_each_member's_sign": {"agree": 38, "disagree": 0, "too_close_to_tell": 1}, "on_each_pair's_order": {"agree": 705, "disagree": 10, "too_close_to_tell": 26}, "mean_difference": -0.627, "mean_absolute_difference_as_percent_of_the_mean_size": 11.8, "mean_absolute_difference_in_changes_between_members_as_percent_of_their_mean_size": 10.1}}}]}